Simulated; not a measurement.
{"formula": "Na4ReN3", "space_group": "Cc", "property": "orbital make-up of the electronic states", "method": {"name": "r²SCAN, with Löwdin's projections of the states", "program": "our DFT code", "known_error": "In our tests on 61 crystals, our DFT code and VASP agreed within 0.05 eV on a centre and 1 point on a share nine times in ten, but another choice of orbitals often changes a share by 10 to 60% of itself, and typically moves a centre by 0.1 eV, or by 0.3 for an early metal's d and 0.7 for a metal's p."}, "notes": ["Our DFT code projects the states on free atoms' orbitals, made orthogonal by Löwdin's method, and our own script averages over energy, so counts and shares are approximate.", "A shell's centre is the mean energy of the middle 80% of its filled states, over all its element's atoms, and its marks are the means around their 10% and 90% points. Its count includes its share of the bonds, so a formally empty shell has one too.", "What a shell has below the lowest energy that is counted, as in the 2s bands of N, O and F, is left out, so its count can be short.", "Energies are from the valence-band top, and states are counted down to −12 eV. A shell may have gaps between its marks, so its centre is a mean and needn't be a level. Weight in a distant band can pull a mark far out, and the centre too.", "The shares of the highest filled and the lowest empty state are means over any states that are degenerate with them. Those within 0.3 eV can differ, since a flatter band nearby can outweigh that state.", "The rest of the states lies in shells that aren't named, such as most elements' outer s, or in no orbital, as between the atoms. Most metals' empty p shells aren't projected on, so their neighbours' counts and shares take in part of that weight.", "These states are calculated without spin–orbit coupling, which would split Re 5d.", "The remaining notes are on the crystal's structure and ground state.", "The gap in r²SCAN is typically 20 to 30% too narrow, by our tests."], "structure": {"cell": {"a": 10.873, "b": 5.985, "c": 8.819, "beta": 114.43}, "sites": [["Na", "4a", 0, 0.1407, 0], ["Na", "4a", 0.0782, 0.3033, 0.6801], ["Na", "4a", 0.192, 0.1639, 0.4038], ["Na", "4a", 0.2766, 0.3235, 0.0701], ["Re", "4a", 0.4064, 0.1519, 0.7924], ["N", "4a", 0.055, 0.4926, 0.9118], ["N", "4a", 0.2435, 0.0192, 0.688], ["N", "4a", 0.439, 0.4237, 0.7332]], "relaxed_in": "r²SCAN", "starting_structure": "a calculated one from the Materials Project"}, "values": {"filled_shells": {"Re 5d": {"electrons_per_atom": 4.7, "centre_eV": -2.89, "lower_mark_eV": -4.1, "upper_mark_eV": -0.3}, "N 2p": {"electrons_per_atom": 4.3, "centre_eV": -2.01, "lower_mark_eV": -3.9, "upper_mark_eV": -0.5}}, "shares_within_0.3_eV_of_the_valence_band_top_percent": {"Re 5d": 44, "N 2p": 26, "the rest": 30}, "shares_within_0.3_eV_of_the_conduction_band_bottom_percent": {"Re 5d": 48, "N 2p": 36, "the rest": 16}, "shares_of_the_highest_filled_state_percent": {"Re 5d": 46, "N 2p": 22, "the rest": 33}, "shares_of_the_lowest_empty_state_percent": {"Re 5d": 49, "N 2p": 36, "the rest": 15}}, "ground_state": {"method": "r²SCAN", "program": "our DFT code", "energy_above_hull_meV_per_atom": 0, "magnetic_order": "none"}, "run_times": {"this_property": ["Our DFT code, r²SCAN single point with density of states (16 atoms, 5×5×5 k-mesh, 12×12×12 k-mesh for the density of states): 79 s on 16 vCPUs (AMD EPYC)."]}}